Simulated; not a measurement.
{"formula": "Sr2PdGa7", "space_group": "P-4m2", "property": "orbital make-up of the electronic states", "method": {"name": "r²SCAN, with Löwdin's projections of the states", "program": "our DFT code", "known_error": "In our tests on 61 crystals, our DFT code and VASP agreed within 0.05 eV on a centre and 1 point on a share nine times in ten, but another choice of orbitals often changes a share by 10 to 60% of itself, and typically moves a centre by 0.1 eV, or by 0.3 for an early metal's d and 0.7 for a metal's p."}, "notes": ["Our DFT code projects the states on free atoms' orbitals, made orthogonal by Löwdin's method, and our own script averages over energy, so counts and shares are approximate.", "A shell's centre is the mean energy of the middle 80% of its filled states, over all its element's atoms, and its marks are the means around their 10% and 90% points. Its count includes its share of the bonds, so a formally empty shell has one too.", "Energies are from the Fermi level, and states are counted down to −12 eV, or −17 for Ga 4s and Ga 4p. A shell may have gaps between its marks, so its centre is a mean and needn't be a level. Weight in a distant band can pull a mark far out, and the centre too.", "Densities of states are of both spins, and are converged to about 5%, except beside narrow peaks and in dips. Those at the Fermi level are averaged over about 0.1 eV, so beside a steep edge they take in its tail.", "The rest of the states lies in shells that aren't named, such as most elements' outer s, or in no orbital, as between the atoms. Most metals' empty p shells aren't projected on, so their neighbours' counts and shares take in part of that weight.", "The empty d shell of Sr is projected on for the shares, and not for the counts.", "The d shell of Sr is wide enough to take in part of the neighbours' states, so its weight at the Fermi level can be too high."], "values": {"filled_shells": {"Pd 4d": {"electrons_per_atom": 9.3, "centre_eV": -3.06, "lower_mark_eV": -4.3, "upper_mark_eV": -1.6}, "Ga 4s": {"electrons_per_atom": 1.1, "centre_eV": -6.58, "lower_mark_eV": -9.6, "upper_mark_eV": -2.0}, "Ga 4p": {"electrons_per_atom": 2.3, "centre_eV": -3.19, "lower_mark_eV": -7.8, "upper_mark_eV": -0.6}}, "states_at_the_fermi_level_per_eV_per_atom": 0.31, "mean_states_per_eV_per_atom_in_ranges_from_the_fermi_level": {"−1.5 to 0 eV": 0.39, "−0.3 to 0 eV": 0.35, "0 to 0.3 eV": 0.27, "0 to 1.5 eV": 0.25}, "shares_at_the_fermi_level_percent": {"Ga 4p": 58, "Sr 4d": 18, "Ga 4s": 11, "Pd 4d": 8, "the rest": 5}, "states_at_the_fermi_level_per_eV_per_atom_of_its_element": {"Sr 4d": 0.28, "Pd 4d": 0.24, "Ga 4s": 0.048, "Ga 4p": 0.26}}, "structure": {"cell": {"a": 4.361, "c": 10.793}, "sites": [["Sr", "2g", 0, 0.5, 0.2472], ["Pd", "1a", 0, 0, 0], ["Ga", "1b", 0.5, 0.5, 0], ["Ga", "1c", 0.5, 0.5, 0.5], ["Ga", "1d", 0, 0, 0.5], ["Ga", "2g", 0, 0.5, 0.6361], ["Ga", "2g", 0, 0.5, 0.8738]], "relaxed_in": "r²SCAN", "starting_structure": "a calculated one from the Alexandria database"}, "ground_state": {"method": "r²SCAN", "program": "our DFT code", "energy_above_hull_meV_per_atom": 22, "magnetic_order": "none"}, "notes_on_the_results": {"notes": ["Within 1.5 eV of the Fermi level the density of states, per eV and atom and averaged over about 0.1 eV, is highest (0.49) at −0.45 eV. Within 1.5 eV of the Fermi level it is lowest (0.12) at +1.15 eV."]}, "run_times": {"this_property": ["Our DFT code, r²SCAN single point with density of states, 2 runs (10 atoms, 256 k-points, 1,350-point k-mesh for the density of states): 31 to 32 s each on 16 vCPUs (AMD EPYC).", "Of these, the runs added for the analysis of the shells (methods run: r²SCAN) used 8.5 vCPU-minutes.", "Of these, the runs added for the analysis of the Fermi level (methods run: r²SCAN) used 8.3 vCPU-minutes.", "A calculation may also rest on runs that weren't added for it."]}}